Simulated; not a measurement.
{"formula": "Ag2Ga2TeS3", "space_group": "C2", "property": "point defect", "of": {"defect": "Ga on Ag's site"}, "method": {"name": "r²SCAN supercell at one k-point, searched from several starting structures in PBEsol, corrected for its size, and set against HSE06's band edges", "program": "VASP 6.6.1, with our DFT code for the band edges and the permittivity, and pydefect 0.10.1 for the correction"}, "notes": ["Charges from +2 to 0 were calculated, in a supercell of 48 atoms whose images lie 10.7 Å apart. There, at one mean-value k-point, away from Γ, VASP relaxed eleven defect structures with PBEsol, and then, with r²SCAN, the best at each charge that the defect held. A relaxation stops, often at its first step in the second functional, once it is predicted to gain under 4 meV more in the first or 8 meV in the second, and that gain is counted. One that runs out of steps may have up to 50 meV left. The size correction (after Kumagai and Oba) uses a static permittivity of 9.7 to 10.4 by axis.", "Only the nearest neighbours are listed, so longer bonds may be left out.", "The remaining notes are on the crystal's structure and ground state.", "r²SCAN puts Cu's and Ag's filled d levels too high, so such a compound's gap is typically 0.6 to 1.1 eV too narrow, and can close."], "caution": "Some of these results are doubtful; see the notes after them.", "structure": {"cell": {"a": 12.124, "b": 5.797, "c": 6.044, "beta": 117.53}, "sites": [["Ag", "4c", 0.143, 0, 0.8735], ["Ga", "4c", 0.1292, 0.4557, 0.3928], ["Te", "2a", 0, 0.703, 0], ["S", "2b", 0, 0.2462, 0.5], ["S", "4c", 0.2492, 0.7123, 0.7033]], "relaxed_in": "r²SCAN", "starting_structure": "a calculated one, made by putting other elements into a structure from the Materials Project or the Crystallography Open Database and relaxing it with the learned potential PET-OMat"}, "values": {"host_band_gap_eV": 1.92, "stable_charges": [2, 0], "further_charges_may_be_stable": true, "transition_levels": [{"charges": "+2/0", "above_valence_band_eV": 1.04, "below_conduction_band_eV": 0.88}], "formation_energy_with_fermi_level_at_valence_band_top_eV": {"+2": -0.86, "+1": 0.24, "0": 1.22}, "formation_energy_with_fermi_level_in_mid_gap_eV": 1.05, "growth_for_these_energies": {"favours_the_defect": "most", "chemical_potentials_from_elements_at_0_K_eV": {"Ga": -0.57, "Ag": 0.0}, "in_equilibrium_with": ["the phases into which the crystal would decompose, in its place", "solid AgGaS₂ from the Materials Project", "solid GaS from the Materials Project"]}, "opposite_growth": {"chemical_potentials_from_elements_at_0_K_eV": {"Ga": -1.2, "Ag": -0.15}, "in_equilibrium_with": ["the phases into which the crystal would decompose, in its place", "elemental Te", "solid AgGaTe₂ from the Materials Project", "solid Ag₂Te from our own calculations"], "adds_to_formation_energy_eV": 0.48}, "capture_of_a_carrier": {"charge_before": 0, "captures": "hole", "zero_phonon_line_eV": 0.97, "relaxation_energy_eV": 0.47, "mean_phonon_energy_meV": 18, "huang_rhys_factor": 25.5, "classical_barrier_to_nonradiative_capture_eV": 0.14, "emission_peak_if_radiative_eV": 0.51, "emission_width_at_300_K_eV": 0.37}}, "ground_state": {"method": "r²SCAN", "program": "our DFT code", "energy_above_hull_meV_per_atom": 25, "magnetic_order": "none"}, "notes_on_the_results": {"notes": ["Aligned by the mean electrostatic potential, HSE06's valence-band top lies 0.41 eV below r²SCAN's, and its conduction-band bottom 0.19 eV above r²SCAN's, whose gap is 1.31 eV with the supercell's settings. These values leave out spin–orbit coupling, which narrows the ground state's gap by 0.02 eV. Unless it is said below, a deep level stays put while those edges move, so its depth changes by that edge's shift.", "The level (+2/0) takes more than one electron at once, but there the charge +1 lies 0.06 eV higher, so near that a negative U isn't shown.", "At a charge of +2, it has 3 S at 2.36 to 2.40 Å and 1 Te at 2.59 Å, where Ag had 3 S at 2.55 to 2.59 Å and 1 Te at 2.79 Å. At a charge of 0, it has 3 S at 2.72 to 2.75 Å, 1 Te at 3.06 Å and 1 Ag at 3.10 Å, where Ag had 3 S at 2.55 to 2.59 Å and 1 Te at 2.79 Å, and lies 0.6 Å off the site.", "These energies put the crystal 25 meV per atom above its competing phases of other formulas, which is within the functional's error, so it is taken as level with them, which narrows the chemical potentials' range or fixes them.", "At a charge of 0 the defect can capture a hole from the valence-band top, which frees 0.97 eV. The atoms then move, by 7.5 amu^½ Å in mass-weighted distance, and give 0.47 eV to phonons, so the emission peaks at 0.51 eV. Of that relaxation, 0.05 eV is the correction for the cell's size, mostly for the ions' polarisation beyond it. The motion and its forces are only those within the cell. By the forces that set off that motion, the phonons' mean energy is 18 meV, and so the Huang–Rhys factor is 26. That makes the band 0.22 eV wide at half its height in the cold, and 0.37 eV at 300 K. The two states' parabolas cross 0.14 eV up, which is the classical barrier to capture without light. Any error in HSE06's gap passes into these energies. This capture is at the level (+1/0), 0.97 eV above the valence-band top and 0.94 eV below the conduction-band bottom. That isn't among the levels above, since the state at a charge of +1 misses being stable by 0.06 eV where it comes nearest. In that state, with one unpaired electron and 39% of the atoms' spin on one Ga, it has 3 S at 2.54 to 2.59 Å and 1 Te at 2.75 Å, where Ag had 3 S at 2.55 to 2.59 Å and 1 Te at 2.79 Å. Stiff modes rule the phonons' mean energy, so the Huang–Rhys factor is a lower bound. In our tests in GaN, this method's emission peaks were 0.15 to 0.9 eV too low.", "No run was made at a negative charge, since the search stops where PBEsol shows no level of the defect's own for more electrons, so such a state isn't ruled out.", "With the Fermi level less than 0.43 eV above the valence-band top its energy is below zero, so it would form until it had pushed the Fermi level back."], "on_the_method": {"known_error": "This sort of defect wasn't checked systematically, but donors' levels deeper than 0.1 eV were 0.4 eV from measured ones on average, and anion vacancies' 0.6 eV; formation energies were 0.5 eV off for Schottky and Frenkel pairs, nearly all in halides, and a like calculation of neutral oxygen vacancies was 0.8 eV off."}}, "run_times": {"this_property": ["Our DFT code, r²SCAN single point (8 atoms, 60 k-points): 7 s on 4 vCPUs (Intel Xeon).", "Our DFT code, HSE06 single point with band energies (8 atoms, 75 k-points, bands at 3 k-points): 1.9 min on 16 vCPUs (Intel Xeon).", "Our DFT code, r²SCAN single point with band energies (8 atoms, 5×5×5 k-mesh, bands at 4 k-points): 16 s on 4 vCPUs (Intel Xeon).", "Our DFT code, r²SCAN DFPT Γ-point phonons, permittivity and Born charges with their ground state (8 atoms, 120 k-points, 8×8×8 k-mesh for the density and further k-points of its own for the field's response): 99 s on 16 vCPUs (AMD EPYC).", "pydefect, finite-size charge corrections, 10 runs: 2 to 4 s each on 4 vCPUs (AMD EPYC), summing to 25 s.", "Its runs, timed or not, include those on the perfect crystal, and any on an element, but not those behind its hull of competing phases."]}}